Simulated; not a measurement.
{"formula": "ZnTiV(PO4)3", "space_group": "Cc", "property": "electric field gradients and quadrupole couplings", "method": {"name": "r²SCAN+U (U = 1.4 eV on Ti and 1 eV on V)", "program": "dft", "known_error": "In our tests on 74 crystals, none a known magnet or with a U, 83 quadrupole couplings lay typically 10% from the measured ones, but small ones can be far off, and in four salts with nearly degenerate d orbitals Fe's Mössbauer splittings were mostly 1.6 to 3 times too large."}, "notes": ["The gradients are for atoms at rest. Vzz is the tensor's principal value of largest size. A coupling is the size of eQVzz/h, for the isotope's tabulated quadrupole moment Q (Stone, IAEA, INDC(NDS)-0833, 2021). A site's number counts its element's sites in the structure's order.", "The gradients are those of the magnetic state, whose order, uneven filling of the orbitals or slight distortion can give a site a gradient or an asymmetry that the structure's symmetry forbids. Where it makes a site's atoms differ, the largest is given. An NQR line leaves out the hyperfine field of that order, which would split it.", "The remaining notes are on the crystal's structure and ground state.", "The crystal's structure is within 0.1 Å of space group R3c.", "In our tests on oxides, the gap in r²SCAN with a U missed measured ones by 0.5 eV on average, and was about as often too wide as too narrow.", "r²SCAN+U can choose the wrong magnetic order, or give one to a crystal that really has none.", "With a U, an order of the d orbitals can distort a crystal far more than it really does."], "caution": "Some of these results are doubtful; see the notes after them.", "structure": {"cell": {"a": 14.546, "b": 8.54, "c": 8.483, "beta": 124.5}, "sites": [["Zn", "4a", 0, 0.2484, 0], ["Ti", "4a", 0.1471, 0.2502, 0.857], ["V", "4a", 0.3618, 0.2479, 0.6433], ["P", "4a", 0.1075, 0.3984, 0.4582], ["P", "4a", 0.2533, 0.0444, 0.2479], ["P", "4a", 0.4013, 0.3964, 0.0458], ["O", "4a", 0.0188, 0.326, 0.2625], ["O", "4a", 0.0878, 0.4221, 0.9454], ["O", "4a", 0.0973, 0.3431, 0.6213], ["O", "4a", 0.1591, 0.1488, 0.088], ["O", "4a", 0.1949, 0.0608, 0.8143], ["O", "4a", 0.2193, 0.355, 0.5003], ["O", "4a", 0.2865, 0.3482, 0.002], ["O", "4a", 0.3074, 0.0542, 0.6746], ["O", "4a", 0.3446, 0.1489, 0.4075], ["O", "4a", 0.414, 0.339, 0.8928], ["O", "4a", 0.4191, 0.4248, 0.5619], ["O", "4a", 0.4876, 0.3225, 0.2447]], "relaxed_in": "r²SCAN+U (U = 1.4 eV on Ti and 1 eV on V)", "starting_structure": "a calculated one from the Materials Project"}, "values": {"sites": {"Zn": {"Vzz_1e21_V_per_m2": -2.42, "asymmetry": 0.34, "isotope": "67Zn", "quadrupole_coupling_size_MHz": 7.14, "highest_NQR_line_MHz": 2.09}, "Ti": {"Vzz_1e21_V_per_m2": -0.49, "asymmetry": 0.58, "isotope": "49Ti", "quadrupole_coupling_size_MHz": 2.91, "highest_NQR_line_MHz": 0.602}, "V": {"Vzz_1e21_V_per_m2": -6.91, "asymmetry": 0.97, "isotope": "51V", "quadrupole_coupling_size_MHz": 8.69, "highest_NQR_line_MHz": 1.67}, "P1": {"Vzz_1e21_V_per_m2": 1.87, "asymmetry": 0.98}, "P2": {"Vzz_1e21_V_per_m2": 1.83, "asymmetry": 0.73}, "P3": {"Vzz_1e21_V_per_m2": -2.11, "asymmetry": 0.91}, "O1": {"Vzz_1e21_V_per_m2": 9.74, "asymmetry": 0.56, "isotope": "17O", "quadrupole_coupling_size_MHz": 6.03, "highest_NQR_line_MHz": 1.71}, "O2": {"Vzz_1e21_V_per_m2": 9.5, "asymmetry": 0.73, "isotope": "17O", "quadrupole_coupling_size_MHz": 5.88, "highest_NQR_line_MHz": 1.63}, "O3": {"Vzz_1e21_V_per_m2": 9.88, "asymmetry": 0.06, "isotope": "17O", "quadrupole_coupling_size_MHz": 6.12, "highest_NQR_line_MHz": 1.83}, "O4": {"Vzz_1e21_V_per_m2": 9.49, "asymmetry": 0.75, "isotope": "17O", "quadrupole_coupling_size_MHz": 5.87, "highest_NQR_line_MHz": 1.62}, "O5": {"Vzz_1e21_V_per_m2": 9.89, "asymmetry": 0.07, "isotope": "17O", "quadrupole_coupling_size_MHz": 6.12, "highest_NQR_line_MHz": 1.84}, "O6": {"Vzz_1e21_V_per_m2": 9.75, "asymmetry": 0.12, "isotope": "17O", "quadrupole_coupling_size_MHz": 6.03, "highest_NQR_line_MHz": 1.8}, "O7": {"Vzz_1e21_V_per_m2": 9.8, "asymmetry": 0.07, "isotope": "17O", "quadrupole_coupling_size_MHz": 6.07, "highest_NQR_line_MHz": 1.82}, "O8": {"Vzz_1e21_V_per_m2": 9.53, "asymmetry": 0.07, "isotope": "17O", "quadrupole_coupling_size_MHz": 5.9, "highest_NQR_line_MHz": 1.77}, "O9": {"Vzz_1e21_V_per_m2": 10.1, "asymmetry": 0.65, "isotope": "17O", "quadrupole_coupling_size_MHz": 6.23, "highest_NQR_line_MHz": 1.75}, "O10": {"Vzz_1e21_V_per_m2": 9.8, "asymmetry": 0.19, "isotope": "17O", "quadrupole_coupling_size_MHz": 6.07, "highest_NQR_line_MHz": 1.81}, "O11": {"Vzz_1e21_V_per_m2": 9.81, "asymmetry": 0.64, "isotope": "17O", "quadrupole_coupling_size_MHz": 6.07, "highest_NQR_line_MHz": 1.71}, "O12": {"Vzz_1e21_V_per_m2": 9.48, "asymmetry": 0.74, "isotope": "17O", "quadrupole_coupling_size_MHz": 5.87, "highest_NQR_line_MHz": 1.62}}}, "ground_state": {"method": "r²SCAN+U", "program": "dft", "energy_above_hull_meV_per_atom": 16, "magnetic_order": "ferromagnetic", "kind_of_order_is_decided_in_this_method": false}, "notes_on_the_results": {"notes": ["By Löwdin's projections, V's d orbitals hold 3.17 electrons, and dxy + dx²−y² − (dxz + dyz)/2 − dz² is −0.53, with z along the axis of Vzz. These counts move charge from anions to cations, so they compare only between sites with like neighbours, and to about 0.03 electron. A positive imbalance makes Vzz more positive, but uneven p orbitals, which aren't counted, often outweigh it.", "Where the asymmetry is near 1, Vzz's sign and axis say little.", "The remaining notes are on the crystal's structure and ground state.", "The crystal's relaxation began in space group R3c with 36 atoms in the primitive cell, and didn't keep that symmetry.", "The magnetic order is undecided, since the lowest states are too close to rank with confidence.", "The gap depends on the order: in r²SCAN+U and on the same k-points, another state, with opposed spins and no net moment, has a gap that is 0.09 eV wider.", "The electrons with a U may settle in several states, and this is the lowest that a search found in this cell."]}, "run_times": {"this_property": ["r²SCAN+U single point with electric field gradients (36 atoms, 128 k-points, spin-polarised): 1.9 min on 16 vCPUs (AMD EPYC).", "r²SCAN+U single point (36 atoms, 128 k-points, spin-polarised): 2.6 min on 16 vCPUs (AMD EPYC).", "Together these used 72 vCPU-minutes."]}}